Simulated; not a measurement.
{"formula": "BaAlTaO5", "space_group": "C2/c", "property": "Seebeck coefficient against doping and temperature", "of": {"carriers": "electrons"}, "method": {"name": "Boltzmann equation at a constant relaxation time, on r²SCAN's bands with spin–orbit coupling", "program": "The DFT code and BoltzTraP2 26.3.1", "known_error": "In our only tests with gaps over 1 eV in r²SCAN, on three oxides and TiCoSb, whose gaps reach 2.2 eV, it fell short of all 14 measured coefficients, typically by a third."}, "notes": ["BoltzTraP2 interpolated the bands from 576 k-points that symmetry leaves distinct, and misses further points near the edges by about 1 meV.", "Each mass is that of one parabolic band with as many electrons and the same conductivity or Seebeck coefficient.", "While one sign of carrier conducts, the coefficient depends on how the relaxation time changes with energy, and not on its length. The second set of values has scattering in proportion to the density of states, which in doped crystals missed measurements by more, nearly always falling short, and sometimes had the wrong sign.", "Doping only moves the Fermi level in the static crystal's bands, which is crude at 10²¹ per cm³. Phonon drag and polarons are left out, and whether the crystal can be so doped or so heated isn't calculated.", "The remaining notes are on the crystal's structure and ground state.", "In a wide-gap oxide of Ti, V, Nb, Ta, Mo or W, the gap in r²SCAN is typically 0 to 15% below the measured edge of absorption, by our tests."], "caution": "Some of these results are doubtful; see the notes after them.", "values": {"net_doping_per_cm3": [1e+18, 1e+19, 1e+20, 1e+21], "seebeck_coefficient_microvolt_per_K": {"300 K": [-720, -522, -323, -125], "600 K": [-765, -567, -368, -166], "900 K": [-791, -592, -394, -193]}, "seebeck_coefficient_with_scattering_by_density_of_states_microvolt_per_K": {"300 K": [-728, -530, -335, -155], "600 K": [-788, -590, -391, -187], "900 K": [-799, -601, -402, -195]}, "seebeck_coefficient_by_axis_microvolt_per_K": {"best conducting": {"300 K": [-724, -526, -327, -128], "600 K": [-768, -569, -370, -167], "900 K": [-792, -594, -395, -193]}, "second": {"300 K": [-646, -448, -248, -65], "600 K": [-710, -512, -313, -112], "900 K": [-749, -551, -353, -159]}, "third": {"300 K": [-666, -467, -268, -34], "600 K": [-686, -488, -288, -82], "900 K": [-740, -542, -345, -163]}}, "conductivity_over_relaxation_time_1e18_per_ohm_m_s": {"300 K": [0.015, 0.15, 1.5, 15], "600 K": [0.015, 0.15, 1.5, 14], "900 K": [0.014, 0.14, 1.4, 14]}, "conductivity_over_relaxation_time_by_axis_1e18_per_ohm_m_s": {"best conducting": {"300 K": [0.043, 0.43, 4.3, 43], "600 K": [0.042, 0.42, 4.2, 42], "900 K": [0.041, 0.41, 4.1, 40]}, "second": {"300 K": [0.0014, 0.014, 0.13, 0.82], "600 K": [0.00079, 0.0079, 0.077, 0.59], "900 K": [0.0006, 0.006, 0.058, 0.49]}, "third": {"300 K": [0.0013, 0.013, 0.12, 0.72], "600 K": [0.00071, 0.0071, 0.068, 0.45], "900 K": [0.00049, 0.0049, 0.048, 0.37]}}, "fermi_level_above_the_conduction_band_bottom_eV": {"300 K": [-0.16, -0.1, -0.04, 0.04], "600 K": [-0.36, -0.24, -0.12, 0.02], "900 K": [-0.57, -0.39, -0.21, -0.01]}, "conductivity_mass_in_electron_masses": {"300 K": [1.8, 1.8, 1.8, 1.9], "600 K": [1.9, 1.9, 1.9, 2.0], "900 K": [2.0, 2.0, 2.0, 2.1]}, "seebeck_mass_in_electron_masses": {"300 K": [5.8, 5.8, 5.7, 4.7], "600 K": [4.1, 4.1, 4.0, 3.5], "900 K": [3.3, 3.3, 3.3, 3.0]}, "highest_power_factor_over_relaxation_time_1e10_W_per_m_K2_s": {"300 K": 26, "600 K": 40, "900 K": 51}, "doping_at_that_power_factor_per_cm3": {"300 K": 6e+20, "600 K": 8e+20, "900 K": 1e+21}, "seebeck_coefficient_at_that_power_factor_microvolt_per_K": {"300 K": -175, "600 K": -183, "900 K": -193}, "gap_of_these_bands_eV": 4.12}, "structure": {"cell": {"a": 7.047, "b": 9.353, "c": 7.521, "beta": 114.51}, "sites": [["Ba", "4e", 0, 0.3323, 0.25], ["Al", "4e", 0, 0.6897, 0.25], ["Ta", "4a", 0, 0, 0], ["O", "4e", 0, 0.056, 0.25], ["O", "8f", 0.0854, 0.1986, 0.6051], ["O", "8f", 0.2043, 0.4282, 0.8985]], "relaxed_in": "r²SCAN", "starting_structure": "a calculated one from the Alexandria database"}, "ground_state": {"method": "r²SCAN", "program": "dft", "energy_above_hull_meV_per_atom": 39, "magnetic_order": "none"}, "notes_on_the_results": {"notes": ["The bands have a gap of 4.12 eV, against a gap of 4.19 eV without spin–orbit coupling.", "Within 0.3 eV of their bottom, the conduction bands have minima at the zone-boundary point k = (0.5, 0.5, 0) (one valley) and at the zone-boundary point k = (0, 1, 0) (one valley, 0.27 eV higher). Here k is in the reciprocal axes of the conventional cell. Valleys with a barrier of under 15 meV between them count as one.", "The values without an axis are for grains of all orientations side by side. In so low a symmetry the axes are the conductivity's principal ones, which are found anew at each doping and temperature. It can conduct under 5% as well along the second and along the third as it does at best, so the coefficient there is of little use.", "The highest power factor is sought among the dopings of 10¹⁷ to 10²¹ per cm³ that give the coefficient the carriers' own sign, and leave the Fermi level within 0.5 eV of the gap. At 900 K it is still rising at one of those limits."]}, "run_times": {"this_property": ["r²SCAN+SOC single point with band energies, 3 runs (16 atoms, 45 k-points): from 19 s (bands at 55 k-points) to 61 s (bands at 295 k-points) on 16 vCPUs (AMD EPYC), summing to 2.3 min.", "BoltzTraP2, band interpolation and Boltzmann transport (16 atoms, 15 bands, 576 irreducible k-points): 9 s on 4 vCPUs (AMD EPYC).", "BoltzTraP2, band interpolation and search for valleys (16 atoms, 15 bands, 576 irreducible k-points): 5 s on 4 vCPUs (AMD EPYC).", "Together these used 38 vCPU-minutes."]}}